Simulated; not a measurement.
{"formula": "KAlGeO4", "space_group": "P6_3", "property": "Bader charges", "method": {"name": "r²SCAN, with Bader's analysis of the density", "program": "our DFT code", "known_error": "In our tests on over 100 crystals, our DFT code's and VASP's mean charges of an element differed by 0.01 e in the median, and by about 0.3 e at most, in perchlorates, where our DFT code's match a calculation with all the electrons."}, "notes": ["A Bader charge is not an oxidation state: in a salt it's usually smaller, and in an alloy it also counts how the atoms share the space.", "Our own script averages the atoms' charges, and gives any maximum of the density on a bond between two like atoms of a non-metal or metalloid to those atoms.", "The remaining notes are on the crystal's structure and ground state.", "The gap in r²SCAN is typically 20 to 30% too narrow, by our tests."], "values": {"mean_charges_e": {"K": 0.88, "Al": 2.58, "Ge": 2.52, "O": -1.49}, "mean_basin_volumes_Å3": {"K": 20.1, "Al": 3.5, "Ge": 7.8, "O": 18.2}}, "structure": {"cell": {"a": 5.234, "c": 9.041}, "sites": [["K", "2a", 0, 0, 0], ["Al", "2b", "1/3", "2/3", 0.1897], ["Ge", "2b", "1/3", "2/3", 0.8061], ["O", "2b", "1/3", "2/3", 0.998], ["O", "6c", -0.0008, 0.3658, 0.2485]], "relaxed_in": "r²SCAN", "starting_structure": "a calculated one from the Open Quantum Materials Database"}, "ground_state": {"method": "r²SCAN", "program": "our DFT code", "energy_above_hull_meV_per_atom": 11, "magnetic_order": "none"}, "notes_on_the_results": {"notes": ["The basins leave out 3% of the cell, where the density is under 0.001 electrons per bohr³.", "The remaining notes are on the crystal's structure and ground state.", "The crystal lies 11 meV per atom above another structure of this formula, one from the Materials Project in space group P6_3 too but with its atoms arranged differently."]}, "run_times": {"this_property": ["Our DFT code, r²SCAN single point with Bader charges (14 atoms, 196 k-points): 15 s on 4 vCPUs (Intel Xeon)."]}}